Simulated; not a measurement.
{"formula": "K2PbF6", "space_group": "P-3m1", "property": "relaxed structure and formation energy", "method": {"name": "r²SCAN", "program": "dft", "known_error": "On oxides and halides in our tests, it missed measured formation enthalpies by 0.07 eV per atom and volumes by 1% on average. Its competing phases and elements may have used any of our builds. Put on one zero, their energies agreed within 0.13 meV per atom in nine of ten, but about one magnetic run in fifty ended in another state."}, "notes": ["A learned potential took the relaxation's first steps, and DFT finished it. No distortion of lower symmetry was looked for, except any that an order of spins or orbitals brings, so the crystal may be unstable against one.", "The values with spin–orbit coupling rest on a further run, with no atom moved. All the others leave it out. In our tests on four compounds of Pb, formation energies lay 0.12 eV per atom below measured enthalpies on average without the coupling, and 0.03 below with it.", "The hull is built from a list of measured and predicted phases of these elements, in the same method. Most of those were relaxed by a learned potential and then loosely by DFT, which in a few left the potential's cell as it was.", "Without spin–orbit coupling, which lowers free atoms of Tl, Pb, Bi and Po, the cohesive energy is too high.", "The formation energy is relative to bcc K, fcc Pb and F₂ molecules.", "The gap of a halide in r²SCAN is typically 25 to 35% too narrow, by our tests."], "values": {"formation_energy_eV_per_atom": -2.62, "energy_above_hull_meV_per_atom": 0, "cohesive_energy_eV_per_atom": 3.71, "band_gap_eV": 4.24, "gap_is_direct": false, "least_direct_gap_eV": 4.26, "density_g_per_cm3": 4.63, "volume_Å3_per_atom": 15.91, "magnetic_order": "none", "formation_energy_with_spin_orbit_eV_per_atom": -2.589, "band_gap_with_spin_orbit_eV": 4.25, "least_direct_gap_with_spin_orbit_eV": 4.28, "dimensions_of_bonding": 3, "is_polar": false, "nearest_neighbours_Å": {"Pb–F": 2.07, "K–F": 2.75}, "neighbours": {"K": "12 F (3 at 2.75, 3 at 2.96 and 6 at 3.02 Å) [KF₁₂ anticuboctahedron]", "Pb": "6 F at 2.07 Å [PbF₆ octahedron, angles 85 to 95°]", "F": "1 Pb at 2.07 Å and 4 K (1 at 2.75, 1 at 2.96 and 2 at 3.02 Å)"}, "shortest_distances_of_other_pairs_Å": {"K–Pb": 3.72, "K–K": 3.97}, "lowest_mixture_of_other_formulas": [{"formula": "K5Pb2F13", "space_group": "C2/m", "share_of_atoms": 0.741, "formation_energy_eV_per_atom": -2.666, "structure_is_by_analogy": true}, {"formula": "KPbF5", "space_group": "P-1", "share_of_atoms": 0.259, "formation_energy_eV_per_atom": -2.449, "structure_is_by_analogy": true}], "energy_above_that_mixture_meV_per_atom": -11}, "structure": {"cell": {"a": 6.019, "c": 4.565}, "sites": [["K", "2d", "1/3", "2/3", 0.2906], ["Pb", "1a", 0, 0, 0], ["F", "6i", 0.1692, 0.8308, 0.7608]], "relaxed_in": "r²SCAN", "before_relaxation": {"source": "a calculated one, made by putting other elements into a structure from the Materials Project or the Crystallography Open Database and relaxing it with the learned potential PET-OMat", "space_group": "P-3m1", "cell": {"a": 6.146, "c": 4.79}, "sites": [["K", "2d", "1/3", "2/3", 0.3058], ["Pb", "1a", 0, 0, 0], ["F", "6i", 0.1675, 0.8325, 0.7651]]}}, "notes_on_the_results": {"notes": ["Another structure of this formula, one from Alexandria in space group P2_1/c, lies 11 meV per atom above the crystal.", "The relaxed crystal is itself among the listed phases, one built by analogy with a form of K₂SnF₆.", "No moments survive from a start with parallel spins.", "The band gap is indirect, from M to Γ. The least direct gap lies at Γ."]}, "run_times": {"relaxation_and_ground_state": ["The learned potential PET-MAD, first guess at the structure, which DFT may not use (9 atoms): 15 s on 4 vCPUs (Intel Xeon).", "r²SCAN single point, 3 runs (9 atoms): from 3 s (60 k-points) to 10 s (80 k-points, spin-polarised) on 4 vCPUs, summing to 21 s.", "r²SCAN relaxation (9 atoms, 80 k-points, 5 steps): 12 s on 4 vCPUs (Intel Xeon Platinum 8124M).", "r²SCAN single point with band energies, 2 runs (9 atoms, 80 k-points): 3 s (bands at 21 k-points) and 4 s (bands at 68 k-points) on 4 vCPUs (AMD EPYC).", "r²SCAN+SOC single point with band energies (9 atoms, 60 k-points, bands at 9 k-points): 6 s on 4 vCPUs (AMD EPYC).", "Together these used 4.1 vCPU-minutes."]}}